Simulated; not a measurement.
{"formula": "BiSc6Se5", "space_group": "C2/m", "property": "relaxed structure and formation energy", "method": {"name": "r²SCAN", "program": "dft", "known_error": "On compounds other than oxides and halides in our tests, it missed measured formation enthalpies by 0.06 eV per atom and volumes by 1.6% on average. Its competing phases and elements may have used any of our builds. Put on one zero, their energies agreed within 0.13 meV per atom in nine of ten, but about one magnetic run in fifty ended in another state."}, "notes": ["A learned potential took the relaxation's first steps, and DFT finished it. No distortion of lower symmetry was looked for, except any that an order of spins or orbitals brings, so the crystal may be unstable against one.", "The values with spin–orbit coupling rest on a further run, with no atom moved. All the others leave it out.", "The hull is built from a list of measured and predicted phases of these elements, in the same method. Most of those were relaxed by a learned potential and then loosely by DFT, which in a few left the potential's cell as it was.", "In our tests the cohesive energies of 22 transition metals missed by 0.4 eV per atom on average, and a compound carries its elements' errors in proportion.", "Without spin–orbit coupling, which lowers free atoms of Tl, Pb, Bi and Po, the cohesive energy is too high.", "The states at the Fermi level are averaged over about 0.1 eV.", "A label such as Sc1 counts that element's sites, in the structure's order.", "Our list of phases has no other structure of this formula, so none was compared."], "values": {"formation_energy_eV_per_atom": -1.617, "energy_above_hull_meV_per_atom": 54, "cohesive_energy_eV_per_atom": 4.87, "band_gap_eV": 0.0, "states_at_fermi_level_per_eV_per_atom": 0.54, "unenhanced_sommerfeld_coefficient_mJ_per_K2_per_mol_of_atoms": 1.27, "density_g_per_cm3": 5.63, "volume_Å3_per_atom": 21.45, "magnetic_order": "none", "formation_energy_with_spin_orbit_eV_per_atom": -1.612, "band_gap_with_spin_orbit_eV": 0.0, "states_at_fermi_level_with_spin_orbit_per_eV_per_atom": 0.54, "dimensions_of_bonding": 3, "is_polar": false, "nearest_neighbours_Å": {"Sc–Se": 2.65, "Bi–Sc": 2.91}, "neighbours": {"Bi": "6 Sc at 2.91 Å [octahedron]", "Sc1": "5 Se (1 at 2.65, 2 at 2.74 and 2 at 2.79 Å) and 1 Bi at 2.91 Å", "Sc2": "5 Se at 2.69 to 2.79 Å and 1 Bi at 2.91 Å", "Se1": "6 Sc (2 at 2.65 and 4 at 2.76 Å)", "Se2": "6 Sc at 2.79 Å", "Se3": "6 Sc (2 at 2.69, 2 at 2.74 and 2 at 2.78 Å)"}, "shortest_distances_of_other_pairs_Å": {"Sc–Sc": 3.7}, "lowest_mixture_of_other_formulas": [{"formula": "ScSe", "space_group": "P6_3/mmc", "share_of_atoms": 0.833, "formation_energy_eV_per_atom": -1.836, "structure_is_by_analogy": true}, {"formula": "ScBi", "space_group": "P6_3/mmc", "share_of_atoms": 0.167, "formation_energy_eV_per_atom": -0.85, "structure_is_from": "our own calculations"}], "energy_above_that_mixture_meV_per_atom": 54}, "structure": {"cell": {"a": 6.793, "b": 11.778, "c": 6.828, "beta": 109.52}, "sites": [["Bi", "2a", 0, 0, 0], ["Sc", "4i", 0.2628, 0, 0.7393], ["Sc", "8j", 0.2362, 0.3267, 0.735], ["Se", "2d", 0, 0.5, 0.5], ["Se", "4g", 0, 0.3319, 0], ["Se", "4h", 0, 0.161, 0.5]], "relaxed_in": "r²SCAN", "before_relaxation": {"source": "a calculated one from the Alexandria database", "space_group": "C2/m", "cell": {"a": 6.82, "b": 11.798, "c": 6.847, "beta": 109.49}, "sites": [["Bi", "2a", 0, 0, 0], ["Sc", "4i", 0.2647, 0, 0.7406], ["Sc", "8j", 0.2355, 0.3263, 0.7327], ["Se", "2d", 0, 0.5, 0.5], ["Se", "4g", 0, 0.3314, 0], ["Se", "4h", 0, 0.1597, 0.5]]}}, "notes_on_the_results": {"notes": ["Through its 5 Se, each Sc shares edges with 8 Sc, and corners with 9 Sc (Sc–Se–Sc 95 to 180°). That count leaves out Bi.", "The formation energy is relative to rhombohedral Bi, hcp Sc (ferromagnetic in r²SCAN, unlike the real metal; the moments lower that metal by about 40 meV per Sc atom) and trigonal Se.", "The ScSe in the mixture lies 33 meV per atom below a measured form, which is in space group Fm-3m (COD 1537916).", "No lower state came from starting with parallel or opposed spins."]}, "run_times": {"relaxation_and_ground_state": ["The learned potential PET-MAD, first guess at the structure, which DFT may not use (12 atoms): 25 s on 4 vCPUs (AMD EPYC).", "r²SCAN single point, 11 runs (12 atoms): from 14 s (5×5×5 k-mesh, light settings) to 86 s (360 k-points) on 4 vCPUs, summing to 6.5 min.", "r²SCAN single point (24 atoms, 75 k-points, spin-polarised, light settings): 17 s on 16 vCPUs (AMD EPYC).", "r²SCAN relaxation (12 atoms, 180 k-points, 5 steps): 13 s on 16 vCPUs (AMD EPYC).", "r²SCAN relaxation (12 atoms, 360 k-points, 4 steps): 74 s on 4 vCPUs (Intel Xeon 6975P-C).", "r²SCAN single point with band energies (12 atoms, 192 k-points, bands at 272 k-points): 24 s on 16 vCPUs (AMD EPYC).", "r²SCAN single point with density of states (12 atoms, 80 k-points, 640-point k-mesh for the density of states): 24 s on 4 vCPUs (AMD EPYC 9R45).", "r²SCAN+SOC single point with density of states (12 atoms, 80 k-points, 640-point k-mesh for the density of states): 4 s on one H100 GPU.", "Together these used 48 vCPU-minutes and 4 s of an H100."]}}